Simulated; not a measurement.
{"material": "amorphous SiO₂/largely crystalline HfO₂ with an oxide layer of 75% Zr and 25% B", "family": "dipole layers between amorphous silica and largely crystalline hafnia", "design": {"dopant": "B", "codopant": "Zr", "share": 75}, "added_cations_1e14_per_cm2": {"B": 1.81, "Zr": 5.44}, "method": "Learned potentials made this structure. NEP89 quenched the two films, and PET-MAD relaxed them, and then, with every mass set to 25 u, melted the middle of the stack at 5000 K, held it at 3200 K for 4.5 ps, cooled it to 1400 K in 9 ps and then to 100 K, and relaxed it. r²SCAN at 500 eV (PAW, Γ point, dipole correction) then relaxed it for up to 12 steps, towards 0.12 eV/Å. Atoms tagged 0 stayed where the potentials put them, and those tagged 2 moved as one body. The undoped stacks' and crystalline oxides' values were calculated beforehand in the DFT code, with the same PAW files. A threshold shift is the vacuum step of a blank, which is the same stack with a layer of HfO₂, less this stack's.", "check_against_measurements": "This method missed its check: for six elements, differences between mean shifts were 0.32 V off, where 0.25 was allowed and predicting no change gives 0.44. That supports a large change's direction, and not its size. The other quantities are unchecked. No measured shift was compared for B. No measured shift was compared for Zr.", "limits": "There is no silicon channel, gate metal or fixed charge, and the layer was put at the interface by hand. The potentials have no explicit long-range electrostatics. PET-MAD's energies favour large dipoles more than r²SCAN's do, so it probably exaggerates differences between layers. The slab's free faces can set its gap. The melt's height is fixed by an assumed volume for each oxide, which the added thickness mostly repeats.", "note": "This is one small glass. Its step scatters from glass to glass by 0.6 to 1.2 V, depending on the layer, so only the mean of many is a prediction. A state's shares are as the DFT code divides it among the atoms, and another division would give other shares.", "zero_of_the_shifts": "The blank only adds HfO₂ to HfO₂, which should shift nothing, yet its vacuum step lies 0.26 ± 0.05 V from that of the stack with no layer, for an unknown cause. So the zero of these shifts is unsure by about that much, and those from the blank were mostly more negative than the measured ones. This layer's mean shift is negative from the blank and positive from the stack with no layer, so the calculation doesn't show which way it moves a threshold.", "threshold_shift_of_all_cells_V": {"mean": -0.106, "standard_error": 0.074, "cells": 128, "mean_from_the_stack_with_no_layer": 0.158}, "r2SCAN": {"vacuum_step_hafnia_less_silica_eV": -1.967, "slab_gap_eV": 4.252, "highest_filled_state_shares": {"Si": 0.01, "O": 0.95, "Hf": 0.01, "Zr": 0.03, "B": 0.0}, "lowest_empty_state_shares": {"Si": 0.0, "O": 0.42, "Hf": 0.36, "Zr": 0.23, "B": 0.0}, "threshold_shift_V": 0.115, "largest_force_left_eV_per_angstrom": 0.049, "dopants": {"B": {"effective_coordination_number": 2.95, "oxygen_bond_angstrom": 1.374, "share_of_its_oxygens_on_Si": 0.17, "share_of_its_oxygens_on_Hf": 0.67}, "Zr": {"effective_coordination_number": 4.8, "oxygen_bond_angstrom": 2.05, "share_of_its_oxygens_on_Si": 0.26, "share_of_its_oxygens_on_Hf": 0.7}}, "Si_O_Si_bridges": 43, "oxygens_on_one_Si": 10, "O_O_bonds": 0}, "structure_from_the_learned_potentials": {"cell_angstrom": [10.5, 10.5, 29.0], "elements": "Si Si Si O O O O O Si O O O O O O O O O Si O Si O O O Si O O O O O Si O Si O O Si Si O Si Si Si O O O Si O O O Si O O Si O Si Si O O O O O O O O Si O O O Si Si O Si Si Hf O O Hf Hf O Hf O O O O O O Hf O Hf O Hf Hf O O Hf Hf O O O O Hf O O Hf O O O O Hf Hf Hf O Hf O O O O O Hf O O O O O Hf O Hf Hf O Hf O O O Hf O Hf O O O O O Hf O O O Zr O O O O O O O O Zr B O O O O O O Zr B Zr O Zr Zr", "tags": "10100011001001011011010010101011010110001111011001101101000110010101100012212221222112122222121212221112112111221111212111212122111122222121112111111111111111111111111", "positions_angstrom": [[4.876, 8.184, 11.332], [5.356, 6.507, 5.846], [5.511, 1.66, 9.162], [4.18, 5.397, 5.685], [1.628, 4.806, 5.613], [1.114, 8.47, 7.78], [4.778, 2.588, 10.212], [2.233, 5.292, 12.963], [8.049, 5.33, 6.058], [6.78, 2.412, 8.51], [9.679, 1.923, 13.088], [6.089, 2.103, 5.994], [2.906, 4.525, 7.909], [2.899, 2.602, 12.086], [0.042, 10.028, 5.981], [8.513, 3.068, 11.157], [5.29, 6.807, 12.079], [6.75, 5.894, 5.252], [2.794, 5.584, 9.175], [5.443, 1.334, 12.6], [1.043, 8.726, 6.188], [5.384, 8.021, 9.801], [2.514, 9.02, 5.628], [9.442, 9.755, 8.314], [0.625, 1.99, 9.407], [4.476, 9.098, 7.532], [3.266, 8.501, 11.37], [7.927, 3.803, 6.566], [9.494, 7.91, 16.18], [8.487, 1.21, 6.763], [9.54, 4.17, 10.591], [2.216, 2.127, 9.66], [0.017, 8.71, 8.938], [10.373, 4.905, 11.787], [3.513, 2.834, 5.972], [2.457, 4.652, 14.463], [9.069, 1.612, 11.628], [0.571, 7.324, 5.527], [4.574, 1.642, 6.345], [4.758, 7.742, 8.366], [3.276, 2.993, 10.581], [10.242, 1.186, 10.555], [5.987, 0.397, 10.029], [4.339, 0.536, 15.129], [0.358, 5.767, 5.966], [0.088, 3.506, 9.547], [0.884, 9.155, 10.252], [5.62, 6.753, 7.428], [9.351, 6.058, 8.492], [1.545, 6.03, 10.159], [8.708, 5.147, 9.64], [4.083, 9.208, 5.951], [3.424, 4.603, 10.321], [1.215, 5.833, 11.785], [9.804, 0.37, 7.185], [9.67, 7.411, 9.295], [4.896, 7.964, 5.226], [0.142, 5.61, 7.587], [4.504, 1.344, 7.95], [7.88, 0.537, 11.775], [0.952, 7.37, 12.207], [0.369, 1.413, 7.89], [4.37, 0.25, 5.527], [5.877, 6.803, 13.595], [9.456, 5.36, 5.231], [1.471, 9.798, 12.78], [3.315, 7.041, 8.532], [1.655, 8.698, 11.609], [6.266, 0.335, 11.639], [8.207, 6.273, 7.378], [3.06, 4.377, 6.286], [7.349, 2.369, 6.974], [6.496, 7.538, 18.433], [9.929, 5.179, 23.717], [6.432, 7.986, 23.773], [8.161, 10.161, 19.699], [1.183, 9.137, 23.342], [9.931, 10.429, 23.718], [8.18, 3.887, 23.346], [10.404, 10.236, 14.654], [1.181, 7.667, 21.951], [1.179, 5.143, 21.759], [2.93, 5.18, 23.713], [3.256, 8.484, 16.334], [2.922, 3.719, 19.986], [2.931, 1.304, 22.243], [8.259, 6.276, 18.163], [8.183, 9.136, 23.346], [6.428, 2.737, 23.773], [6.43, 1.3, 22.248], [1.18, 3.887, 23.341], [8.178, 2.416, 21.96], [6.414, 3.781, 19.602], [2.932, 6.553, 22.243], [8.22, 4.896, 19.658], [4.689, 10.393, 21.76], [6.479, 8.971, 19.989], [2.932, 7.99, 23.768], [4.686, 5.144, 21.761], [4.681, 3.887, 23.343], [1.265, 1.023, 18.195], [1.08, 6.306, 18.093], [1.222, 10.096, 19.619], [8.182, 7.666, 21.957], [7.2, 9.852, 15.581], [8.581, 4.562, 15.686], [8.18, 5.14, 21.763], [8.937, 9.972, 16.239], [9.944, 7.585, 18.43], [3.826, 1.774, 13.67], [4.683, 7.668, 21.955], [9.929, 1.301, 22.246], [4.606, 6.362, 18.056], [6.437, 1.061, 20.083], [9.92, 8.999, 19.936], [6.39, 6.26, 20.059], [8.18, 10.391, 21.763], [6.402, 2.278, 18.296], [6.43, 5.177, 23.72], [9.918, 1.032, 20.039], [2.978, 0.99, 20.117], [9.889, 3.75, 19.841], [1.179, 10.392, 21.759], [10.049, 2.245, 18.379], [9.934, 7.989, 23.769], [4.781, 10.165, 19.592], [4.684, 9.137, 23.344], [1.179, 2.416, 21.952], [1.172, 4.944, 19.62], [5.112, 8.019, 14.325], [5.295, 9.082, 17.839], [9.933, 6.275, 20.104], [6.432, 6.551, 22.247], [4.681, 2.418, 21.954], [9.93, 6.552, 22.245], [6.431, 10.427, 23.722], [2.932, 10.43, 23.712], [1.798, 1.063, 14.254], [2.929, 2.739, 23.767], [8.38, 3.551, 17.862], [4.556, 4.997, 19.626], [0.973, 8.856, 17.985], [9.931, 2.739, 23.77], [8.052, 0.969, 18.1], [2.733, 7.64, 17.934], [6.533, 3.515, 16.491], [4.363, 3.764, 17.86], [1.194, 3.499, 18.087], [4.694, 1.186, 18.156], [5.773, 9.342, 12.015], [8.227, 8.882, 18.046], [5.585, 5.385, 14.331], [1.073, 3.898, 14.847], [8.187, 6.549, 15.524], [1.041, 10.404, 13.913], [6.427, 6.742, 16.442], [3.001, 5.66, 15.642], [3.686, 3.523, 14.641], [2.901, 6.243, 20.057], [7.509, 6.983, 13.745], [9.717, 1.577, 16.392], [2.899, 2.339, 18.532], [7.856, 3.887, 16.597], [4.878, 5.123, 16.164], [3.046, 9.018, 19.48], [5.042, 9.355, 15.747], [0.135, 2.173, 14.732]]}, "structure_after_r2SCAN": {"cell_angstrom": [10.5, 10.5, 29.0], "elements": "Si Si Si O O O O O Si O O O O O O O O O Si O Si O O O Si O O O O O Si O Si O O Si Si O Si Si Si O O O Si O O O Si O O Si O Si Si O O O O O O O O Si O O O Si Si O Si Si Hf O O Hf Hf O Hf O O O O O O Hf O Hf O Hf Hf O O Hf Hf O O O O Hf O O Hf O O O O Hf Hf Hf O Hf O O O O O Hf O O O O O Hf O Hf Hf O Hf O O O Hf O Hf O O O O O Hf O O O Zr O O O O O O O O Zr B O O O O O O Zr B Zr O Zr Zr", "tags": "10100011001001011011010010101011010110001111011001101101000110010101100012212221222112122222121212221112112111221111212111212122111122222121112111111111111111111111111", "positions_angstrom": [[4.921, 8.137, 11.285], [5.356, 6.507, 5.846], [5.524, 1.643, 9.152], [4.18, 5.397, 5.685], [1.628, 4.806, 5.613], [1.114, 8.47, 7.78], [4.811, 2.569, 10.217], [2.298, 5.252, 12.892], [8.049, 5.33, 6.058], [6.78, 2.412, 8.51], [9.748, 1.852, 13.024], [6.089, 2.103, 5.994], [2.906, 4.525, 7.909], [2.941, 2.584, 12.07], [0.042, 10.028, 5.981], [8.543, 3.012, 11.123], [5.375, 6.731, 11.949], [6.75, 5.894, 5.252], [2.809, 5.576, 9.166], [5.544, 1.32, 12.53], [1.043, 8.726, 6.188], [5.438, 8.039, 9.761], [2.514, 9.02, 5.628], [9.442, 9.755, 8.314], [0.664, 1.986, 9.389], [4.476, 9.098, 7.532], [3.303, 8.384, 11.321], [7.927, 3.803, 6.566], [9.615, 7.888, 16.038], [8.487, 1.21, 6.763], [9.556, 4.142, 10.581], [2.253, 2.125, 9.643], [0.017, 8.71, 8.938], [10.386, 4.87, 11.792], [3.513, 2.834, 5.972], [2.578, 4.618, 14.378], [9.114, 1.555, 11.572], [0.571, 7.324, 5.527], [4.574, 1.642, 6.345], [4.758, 7.742, 8.366], [3.31, 2.991, 10.563], [10.298, 1.149, 10.517], [6.018, 0.363, 9.984], [4.481, 0.487, 15.031], [0.358, 5.767, 5.966], [0.125, 3.496, 9.551], [0.905, 9.119, 10.253], [5.62, 6.753, 7.428], [9.351, 6.058, 8.492], [1.545, 5.991, 10.138], [8.729, 5.128, 9.639], [4.083, 9.208, 5.951], [3.461, 4.6, 10.306], [1.233, 5.796, 11.757], [9.804, 0.37, 7.185], [9.668, 7.41, 9.295], [4.896, 7.964, 5.226], [0.142, 5.61, 7.587], [4.504, 1.344, 7.95], [7.946, 0.456, 11.714], [0.969, 7.327, 12.208], [0.369, 1.413, 7.89], [4.37, 0.25, 5.527], [5.992, 6.734, 13.446], [9.456, 5.36, 5.231], [1.62, 9.743, 12.746], [3.315, 7.041, 8.532], [1.703, 8.63, 11.579], [6.329, 0.28, 11.581], [8.207, 6.273, 7.378], [3.06, 4.377, 6.286], [7.349, 2.369, 6.974], [6.628, 7.502, 18.277], [10.052, 5.127, 23.55], [6.555, 7.934, 23.605], [8.276, 10.13, 19.532], [1.305, 9.085, 23.174], [10.054, 10.377, 23.551], [8.302, 3.834, 23.178], [10.55, 10.206, 14.594], [1.304, 7.615, 21.783], [1.302, 5.091, 21.592], [3.052, 5.127, 23.545], [3.366, 8.456, 16.191], [3.055, 3.682, 19.825], [3.054, 1.251, 22.075], [8.377, 6.248, 18.013], [8.306, 9.084, 23.178], [6.55, 2.684, 23.606], [6.553, 1.248, 22.08], [1.303, 3.835, 23.173], [8.301, 2.363, 21.792], [6.546, 3.744, 19.443], [3.054, 6.501, 22.075], [8.352, 4.862, 19.492], [4.812, 10.34, 21.593], [6.602, 8.929, 19.838], [3.054, 7.937, 23.601], [4.809, 5.091, 21.594], [4.804, 3.835, 23.176], [1.388, 0.992, 18.032], [1.209, 6.266, 17.932], [1.348, 10.059, 19.447], [8.304, 7.614, 21.789], [7.318, 9.766, 15.402], [8.706, 4.559, 15.538], [8.303, 5.088, 21.595], [9.024, 9.944, 16.107], [10.074, 7.55, 18.26], [3.942, 1.752, 13.602], [4.806, 7.615, 21.787], [10.051, 1.249, 22.078], [4.76, 6.323, 17.901], [6.56, 1.027, 19.92], [10.038, 8.962, 19.765], [6.517, 6.22, 19.902], [8.303, 10.339, 21.596], [6.506, 2.251, 18.13], [6.553, 5.125, 23.552], [10.025, 0.995, 19.866], [3.094, 0.95, 19.953], [10.019, 3.714, 19.694], [1.302, 10.34, 21.591], [10.184, 2.229, 18.228], [10.057, 7.936, 23.601], [4.905, 10.125, 19.427], [4.807, 9.085, 23.176], [1.301, 2.364, 21.784], [1.3, 4.909, 19.456], [5.18, 7.906, 14.197], [5.426, 9.05, 17.684], [10.061, 6.236, 19.937], [6.555, 6.498, 22.079], [4.804, 2.365, 21.786], [10.053, 6.5, 22.077], [6.554, 10.375, 23.554], [3.055, 10.377, 23.544], [1.942, 1.026, 14.199], [3.052, 2.687, 23.599], [8.522, 3.535, 17.706], [4.694, 4.956, 19.462], [1.111, 8.818, 17.834], [10.054, 2.686, 23.603], [8.135, 0.924, 17.917], [2.863, 7.595, 17.784], [6.67, 3.495, 16.34], [4.514, 3.725, 17.71], [1.322, 3.473, 17.937], [4.813, 1.15, 18.006], [5.787, 9.31, 11.986], [8.344, 8.851, 17.892], [5.766, 5.31, 14.192], [1.224, 3.843, 14.806], [8.322, 6.545, 15.325], [1.191, 10.361, 13.864], [6.574, 6.757, 16.268], [3.15, 5.651, 15.52], [3.829, 3.511, 14.566], [3.031, 6.208, 19.884], [7.614, 6.983, 13.563], [9.816, 1.565, 16.26], [3.026, 2.304, 18.373], [7.99, 3.873, 16.445], [5.026, 5.093, 16.01], [3.176, 8.987, 19.321], [5.154, 9.275, 15.594], [0.26, 2.136, 14.623]]}, "run_times": ["melt and quench of 2 cells with the learned potential PET-MAD, 64 runs (167 atoms): 2,121 to 6,222 s each on 4 vCPUs (AMD EPYC, Intel Xeon).", "r²SCAN relaxation, 128 runs (167 atoms): 126 to 1,137 s each on 16 vCPUs (AMD EPYC, Intel Xeon).", "HSE06 single point, 4 runs (167 atoms): 639 to 1,405 s each on 16 vCPUs (AMD EPYC, Intel Xeon)."]}